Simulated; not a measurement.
{"formula": "PuPdGa", "space_group": "P6_3/mmc", "property": "Bader charges", "method": {"name": "r²SCAN, with Bader's analysis of the density", "program": "our DFT code", "known_error": "In our tests on over 100 crystals, our DFT code's and VASP's mean charges of an element differed by 0.01 e in the median, and by about 0.3 e at most, in perchlorates, where our DFT code's match a calculation with all the electrons."}, "notes": ["A Bader charge is not an oxidation state: in a salt it's usually smaller, and in an alloy it also counts how the atoms share the space.", "Our own script averages the atoms' charges, and gives any maximum of the density on a bond between two like atoms of a non-metal or metalloid to those atoms.", "Electrons between the atoms, as in an electride, count as an atom's unless the density has a maximum there.", "The values leave out spin–orbit coupling.", "The remaining notes are on the crystal's structure and ground state.", "A partly filled 5f shell has several states in r²SCAN, and a calculation can end in one that is up to 0.1 eV per atom above the lowest, with another gap and another ranking of the magnetic orders. In our tests, r²SCAN's volumes for metals with moments on plutonium ran from 6% too small to 10% too large.", "The ground state's moments on plutonium are the spins alone, without the orbital moments that spin–orbit coupling brings. The real moments on plutonium, and their order, may be quite different, and in many such metals they vanish.", "DFT can miss strong correlation in the 5f bands of plutonium, so the real states at the Fermi level may be quite different.", "r²SCAN can give a metal moments that are too large, or that the real one lacks, and can choose the wrong order."], "caution": "The crystal's structure or ground state is in some doubt; see the notes after the results.", "structure": {"cell": {"a": 4.538, "c": 6.765}, "sites": [["Pu", "2a", 0, 0, 0], ["Pd", "2c", "1/3", "2/3", 0.25], ["Ga", "2d", "1/3", "2/3", 0.75]], "relaxed_in": "r²SCAN", "starting_structure": "a calculated one from the Alexandria database"}, "values": {"mean_charges_e": {"Pu": 1.26, "Pd": -1.07, "Ga": -0.19}, "mean_basin_volumes_Å3": {"Pu": 20.7, "Pd": 22.0, "Ga": 17.7}}, "ground_state": {"method": "r²SCAN", "program": "our DFT code", "energy_above_hull_meV_per_atom": 35, "magnetic_order": "antiferromagnetic"}, "notes_on_the_results": {"notes": ["The remaining notes are on the crystal's structure and ground state.", "The crystal's relaxation moved far from the starting structure.", "The crystal lies 35 meV per atom above another structure of this formula, one built by analogy with a form of CePdGa, in space group Pnma.", "In its magnetic order, a distortion strains the crystal by up to 0.3% and shifts atoms by up to 0.02 Å, which is averaged out in the structure that is given.", "Spin–orbit coupling takes the ground state's density of states at the Fermi level from 0.55 to 0.71 per eV per atom. So large a change may come from a sharp peak, and is then unreliable."]}, "run_times": {"this_property": ["Our DFT code, r²SCAN single point with Bader charges (12 atoms, 432 k-points, spin-polarised): 3.9 min on 16 vCPUs (Intel Xeon)."]}}